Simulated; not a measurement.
{"formula": "VMo2Ir3", "space_group": "Pmmm", "property": "Bader charges", "method": {"name": "r²SCAN, with Bader's analysis of the density", "program": "our DFT code", "known_error": "In our tests on over 100 crystals, our DFT code's and VASP's mean charges of an element differed by 0.01 e in the median, and by about 0.3 e at most, in perchlorates, where our DFT code's match a calculation with all the electrons."}, "notes": ["Sites are numbered by element in the order of the structure's list, and are given only where an element's atoms differ by 0.05 e or more.", "A Bader charge is not an oxidation state: in a salt it's usually smaller, and in an alloy it also counts how the atoms share the space.", "Our own script averages the atoms' charges, and gives any maximum of the density on a bond between two like atoms of a non-metal or metalloid to those atoms.", "Electrons between the atoms, as in an electride, count as an atom's unless the density has a maximum there.", "The values leave out spin–orbit coupling."], "structure": {"cell": {"a": 2.744, "b": 3.837, "c": 8.211}, "sites": [["V", "1a", 0, 0, 0], ["Mo", "2q", 0, 0, 0.3312], ["Ir", "1h", 0.5, 0.5, 0.5], ["Ir", "2t", 0.5, 0.5, 0.1631]], "relaxed_in": "r²SCAN", "starting_structure": "a calculated one from the Alexandria database"}, "values": {"mean_charges_e": {"V": 1.17, "Mo": 0.85, "Ir": -0.95}, "charges_of_unlike_sites_e": {"Ir1": -0.88, "Ir2": -0.99}, "mean_basin_volumes_Å3": {"V": 9.4, "Mo": 12.6, "Ir": 17.3}}, "ground_state": {"method": "r²SCAN", "program": "our DFT code", "energy_above_hull_meV_per_atom": 39, "magnetic_order": "none"}, "run_times": {"this_property": ["Our DFT code, r²SCAN single point with Bader charges (6 atoms, 990 k-points): 29 s on 4 vCPUs (AMD EPYC)."]}}